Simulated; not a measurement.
{"formula": "Cs2GeSe3", "space_group": "C2/m", "property": "surface energy and band edges", "of": {"face": "(2 0 -1)", "termination": "Cs, with Se at 0.40 Å beneath it as cut"}, "method": {"name": "r²SCAN+rVV10 on a slab, with HSE06 for the band edges that are marked so", "program": "dft", "known_error": "In our tests on ten faces, ionisation energies were on average 0.4 eV off in HSE06 and 0.8 in r²SCAN, and up to 1.1 and 1.7 too low (MgO), and seven faces' affinities 0.3 and 0.4 eV off on average, and up to 0.9 and 1.2; the surface energy is untested."}, "notes": ["The cut breaks 9.4 Cs–Se (3.51 to 3.60 Å) bonds per nm², for the two new faces together.", "The slab is bare and stoichiometric. A learned potential (PET-OMat) chose its cut and starting positions, from which r²SCAN+rVV10 relaxed it, with its middle held. A reconstruction may have been missed.", "The remaining notes are on the crystal's structure and ground state.", "The gap in r²SCAN+rVV10 is typically 20 to 30% too narrow, by our tests."], "caution": "The crystal's structure or ground state is in some doubt; see the notes after the results.", "structure": {"cell": {"a": 14.068, "b": 7.383, "c": 10.244, "beta": 123.53}, "sites": [["Cs", "4i", 0.0847, 0, 0.3615], ["Cs", "4i", 0.2991, 0, 0.1782], ["Ge", "4i", 0.3844, 0, 0.8168], ["Se", "4g", 0, 0.2582, 0], ["Se", "4i", 0.2053, 0, 0.7722], ["Se", "4i", 0.3941, 0, 0.6001]], "relaxed_in": "r²SCAN+rVV10", "starting_structure": "a calculated one from the Materials Project", "slab": {"atoms": 36, "thickness_A": 20.8, "surface_cell": {"a": 7.38, "b": 9.4, "gamma": 113.1}}}, "values": {"surface_energy_J_per_m2": 0.24, "ionisation_energy_eV": 4.35, "electron_affinity_eV": 2.31, "ionisation_energy_hse06_eV": 4.72, "electron_affinity_hse06_eV": 2.05, "gap_at_face_eV": 2.03, "tensile_surface_stress_averaged_over_directions_N_per_m": 0.3, "outer_atoms_move_out_from_slab_middle_A": {"Cs": -0.37}}, "ground_state": {"method": "r²SCAN+rVV10", "program": "dft", "energy_above_hull_meV_per_atom": 0, "magnetic_order": "none"}, "notes_on_the_results": {"notes": ["Another cut of this face gives 0.33 J/m².", "The remaining notes are on the crystal's structure and ground state.", "Learned potentials relaxed some other structures of this formula and put them higher, and DFT didn't calculate them, so one may still be lower."]}, "run_times": {"this_property": ["The learned potential PET-OMat, first guess at the structure, which DFT may not use (12 atoms): 10 s on 4 vCPUs (AMD EPYC).", "The learned potential PET-OMat, screening and relaxations of candidate slabs, 3 runs (at most 128 atoms): from 45 s (1 face) to 6.9 min (14 faces) on 16 vCPUs (AMD EPYC), summing to 8.4 min.", "r²SCAN+rVV10 relaxation in a fixed cell, 10 runs (cell with vacuum): from 25 s (24 atoms, 6 k-points, 4 steps) to 51 s (36 atoms, 9 k-points, 5 steps) on 16 vCPUs (AMD EPYC), summing to 6.0 min.", "r²SCAN+rVV10 single point, 11 runs (cell with vacuum): from 11 s (24 atoms, 9 k-points) to 27 s (36 atoms, 9 k-points) on 16 vCPUs (AMD EPYC), summing to 3.4 min.", "r²SCAN+rVV10 single point, 7 runs: from 14 s (12 atoms, 3×3×3 k-mesh) to 40 s (24 atoms, 4 k-points, cell with vacuum) on 4 vCPUs (AMD EPYC), summing to 2.5 min.", "r²SCAN+rVV10 single point with band energies, 5 runs (36 atoms, 9 k-points, cell with vacuum): from 39 s (bands at 17 k-points) to 47 s (bands at 20 k-points) on 16 vCPUs (AMD EPYC), summing to 3.5 min.", "r²SCAN+rVV10 single point with band energies, 2 runs (12 atoms, bands at 1 k-point): 10 s (18 k-points) and 11 s (3×3×3 k-mesh) on 4 vCPUs (AMD EPYC).", "HSE06 single point with band energies (12 atoms, 3×3×3 k-mesh, bands at 2 k-points): 21 s on 16 vCPUs (AMD EPYC).", "HSE06 single point, 5 runs (24 atoms, 4 k-points, cell with vacuum): 36 to 55 s each on 16 vCPUs, summing to 3.9 min.", "Together these used 7.0 vCPU-hours.", "These runs were for 5 cuts of its faces together."]}}